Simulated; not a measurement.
{"formula": "CsPb2Br5", "space_group": "I4/mcm", "property": "the elastic constants, and the bulk, shear and Young's moduli", "method": {"name": "small strains, starting from the crystal as relaxed in revPBE", "program": "our DFT code", "run_in": "revPBE", "as_run": ["Our DFT code strained the relaxed crystal, in revPBE."], "by_quantity": ["bulk modulus: revPBE, Hill's mean"], "in_general": "The cell is strained slightly along each independent direction, its atoms are relaxed, and the elastic constants are read from the stresses, in the ground state's own method and magnetic order. The moduli are Hill's means for a dense polycrystal at 0 K. They say how a perfect crystal gives at first, and nothing of when it yields or breaks. Our DFT code, VASP or ABINIT gives the forces and stresses, and our own scripts fit the constants to them. Outside our DFT code they also relax the atoms, and they correct VASP's stress for its cutoff."}, "notes": ["Our DFT code strained the relaxed crystal, in revPBE."], "caution": "Some of these results are doubtful; see the notes after them.", "structure": {"cell": {"a": 8.839, "c": 16.951}, "sites": [["Cs", "4a", 0, 0, 0.25], ["Pb", "8h", 0.1793, 0.6793, 0], ["Br", "4c", 0, 0, 0], ["Br", "16l", 0.1561, 0.6561, 0.3803]], "relaxed_in": "revPBE", "starting_structure": "a calculated one from the Materials Project"}, "values": {"bulk_modulus_in_GPa": 7, "shear_modulus_in_GPa": 3, "Young's_modulus_in_GPa": 9}, "notes_on_the_results": {"notes": ["Elastic constants in GPa (atoms relaxed under strains of about 1%, x along a and y in the plane of a and b): C₁₁ = 11.9, C₁₂ = 9.9, C₁₃ = 2.5, C₃₃ = 10.1, C₄₄ = 3.2, C₆₆ = 9.0.", "A polycrystal, by Hill's mean: bulk modulus 6.8 GPa, shear modulus 3.5 GPa, Young's modulus 8.9 GPa, Poisson's ratio 0.28. The crystal is so anisotropic that the mean is only a rough guide, since Reuss's and Voigt's bounds put the shear modulus between 2.6 and 4.4 GPa."]}, "run_times": {"this_calculation": ["Our DFT code, revPBE relaxation in a fixed cell for the elastic constants, 3 runs (16 atoms, 32 k-points, 4 steps): 23 to 47 s each on 16 vCPUs (Intel Xeon), summing to 99 s.", "Our DFT code, revPBE relaxation in a fixed cell for the elastic constants, 2 runs (16 atoms, 32 k-points): 7 s (1 step) and 18 s (4 steps) on 4 vCPUs (AMD EPYC).", "Together these used 28 vCPU-minutes."]}}